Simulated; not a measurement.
{"formula": "LiOH·H2O", "space_group": "C2/m", "property": "effective masses", "method": {"name": "r²SCAN+rVV10 without spin–orbit coupling or phonons, as the bare bands' conductivity masses, averaged over each edge's carriers at 300 K", "program": "The DFT code and BoltzTraP2 26.3.1", "known_error": "We have no test on bands as narrow as its holes', whose masses depend strongly on the functional, and whose real carriers often hop as small polarons, while in our tests the electrons' masses of 12 semiconductors were 8% off HSE06's."}, "notes": ["A carrier's mass is the harmonic mean over directions.", "The distance to the next band is the least at one k-point, among the states within 0.1 eV of the edge.", "Coordinates of k are in the reciprocal axes of the conventional cell.", "The remaining notes are on the crystal's structure and ground state.", "The gap in r²SCAN+rVV10 is typically 20 to 30% too narrow, by our tests."], "caution": "The crystal's structure or ground state is in some doubt; see the notes after the results.", "structure": {"cell": {"a": 7.25, "b": 8.207, "c": 3.127, "beta": 109.19}, "sites": [["Li", "4g", 0, 0.1524, 0], ["O", "4h", 0, 0.2935, 0.5], ["O", "4i", 0.2158, 0, 0.0976], ["H", "4i", 0.2395, 0, 0.8108], ["H", "8j", 0.1127, 0.3687, 0.6457]], "relaxed_in": "r²SCAN+rVV10", "starting_structure": "a calculated one from the Materials Project"}, "values": {"electron_mass_mₑ": 0.56, "electron_masses_by_direction_mₑ": {"at 5° from c": 0.48, "at 5° from the normal to the bc plane": 0.6, "along b": 0.61}, "electron_density_of_states_mass_mₑ": 0.55, "effective_density_of_conduction_states_at_300_K_per_cm3": 1e+19, "conduction_bottom_at": "Γ", "distance_to_the_next_conduction_band_eV": 2.75, "hole_mass_mₑ": 4.3, "hole_masses_by_direction_mₑ": {"at 19° from the normal to the bc plane": 2.9, "along b": 3.4, "at 19° from c": 21}, "hole_density_of_states_mass_mₑ": 5.8, "effective_density_of_valence_states_at_300_K_per_cm3": 3.5e+20, "valence_top_at": "zone-boundary point k = (1, 0, −0.5)", "distance_to_the_next_valence_band_eV": 0.12}, "ground_state": {"method": "r²SCAN+rVV10", "program": "dft", "energy_above_hull_meV_per_atom": 0, "magnetic_order": "none"}, "notes_on_the_results": {"notes": ["The remaining notes are on the crystal's structure and ground state.", "Learned potentials relaxed some other structures of this formula and put them higher, and DFT didn't calculate them, so one may still be lower."]}, "run_times": {"this_property": ["r²SCAN+rVV10 single point with band energies, 5 runs (12 atoms, 112 k-points): from 6 s (bands at 178 k-points) to 9 s (bands at 257 k-points) on 16 vCPUs (AMD EPYC), summing to 35 s.", "BoltzTraP2, band interpolation and Boltzmann transport (12 atoms, 4 bands, 696 irreducible k-points): 14 s on 4 vCPUs (AMD EPYC).", "Together these used 10 vCPU-minutes."]}}